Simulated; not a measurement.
{"formula": "KAcRhO3", "space_group": "C2/m", "property": "magnetic ground state among collinear orders", "method": {"name": "r²SCAN", "program": "dft", "known_error": "On oxides and halides that come out as metals without a U in our tests, it told rightly whether a magnet has a net moment or is an antiferromagnet in 25 of 44, and gave moments to 32 of 38 that have no magnetic order."}, "notes": ["The moments are spins alone, and a site's is that within a sphere whose radius is about 0.4 of its atom's shortest bond. That holds only a third to three quarters of a 4d or 5d ion's spin.", "A label such as O1 counts that element's sites, in the structure's order.", "The values with spin–orbit coupling rest on a further run, with no atom moved and the spins started along c. All the others leave it out.", "Without a U, r²SCAN can turn an insulating oxide or halide with moments into a metal.", "The magnetic orders were compared without spin–orbit coupling, which is strong on Rh, and can change which is lowest.", "r²SCAN can give a metal moments that are too large, or that the real one lacks, and can choose the wrong order."], "caution": "Some of these results are doubtful; see the notes after them.", "values": {"magnetic_order": "antiferromagnetic", "kind_of_order_is_decided_in_this_method": true, "net_moment_μB_per_formula_unit": 0.0, "site_moments_μB": {"Rh": [0.57, -0.57], "O1": [0.24, -0.24]}, "with_spin_orbit": {"sizes_of_spin_moments_μB": {"Rh": 0.56, "O": {"from": 0.01, "to": 0.23}}}, "without_it_on_the_same_k_points": {"sizes_of_spin_moments_μB": {"Rh": 0.57, "O": {"from": 0.01, "to": 0.23}}}, "list_of_orders": [{"order": "spins opposed in all of the Rh–Rh pairs at 3.52 Å, none at 4.21 Å and none at 6.95 Å", "energy_meV_per_magnetic_atom": -13.5}, {"order": "spins opposed in all of the Rh–Rh pairs at 3.52 Å, none at 4.21 Å and all at 6.95 Å", "energy_meV_per_magnetic_atom": -13.5}, {"order": "the ground state's order (spins opposed in all of the Rh–Rh pairs at 3.52 Å, all at 4.21 Å and none at 6.95 Å)", "energy_meV_per_magnetic_atom": -7.7}, {"order": "spins opposed in all of the Rh–Rh pairs at 3.52 Å, all at 4.21 Å and all at 6.95 Å", "energy_meV_per_magnetic_atom": -7.5}, {"order": "parallel spins", "energy_meV_per_magnetic_atom": 0}]}, "structure": {"cell": {"a": 13.859, "b": 3.921, "c": 7.72, "beta": 106.54}, "sites": [["K", "4i", 0.139, 0, 0.0638], ["Rh", "4i", 0.4939, 0, 0.7241], ["Ac", "4i", 0.1514, 0, 0.5884], ["O", "4i", 0.0068, 0, 0.2806], ["O", "4i", 0.336, 0, 0.6353], ["O", "4i", 0.3508, 0, 0.206]], "relaxed_in": "r²SCAN", "starting_structure": "a calculated one from the Alexandria database"}, "ground_state": {"method": "r²SCAN", "program": "dft", "energy_above_hull_meV_per_atom": 52}, "notes_on_the_results": {"notes": ["By their coarse meshes of k-points, the list's energies can be several meV off.", "Spins are opposed in all of the Rh–Rh pairs at 3.51 Å and in none at 3.92 Å. The spins form alternating (1 0 −1) layers, 3.7 Å apart. The pairs that O bridges at over 140° are Rh–O–Rh at 3.92 Å (178°), all parallel.", "This is the lowest state found from 13 collinear starts. The list's distances and energies, per Rh, are from rougher runs with fewer k-points, on the structure relaxed from parallel spins. With the two compared states relaxed and with the full k-points, this state lies 9.7 meV per Rh below parallel spins. The order that is lowest in the list ends 0.4 meV per Rh above this one. The list leaves out further states, from 0.0 up.", "Spin–orbit coupling takes the ground state's density of states at the Fermi level from 0.13 to 0.16 per eV per atom."]}}